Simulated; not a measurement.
{"material": "amorphous Y₀.₈Sr₀.₂O₁.₄ on Si", "family": "amorphous insulators on silicon, germanium and other cubic channels", "design": {"channel": "Si", "host": "Y", "guest": "Sr", "share": 0.2, "nitrogen": 0}, "what": "one periodic stack of amorphous Y₀.₈Sr₀.₂O₁.₄ and Si(001), with two interfaces", "formula": "Sr9Y36O79Si88", "method": "A stack is periodic, with two abrupt interfaces on Si(001), and has no native oxide, interlayer, hydrogen or fixed charge. The insulator has just enough extra anions to take the electrons of the faces' cut bonds. The insulator was melted and quenched between the faces by the learned potential PET-MAD, with every mass set to 25 u, under restraints that keep the channel whole, its back bonds free of anions, the anions apart and the film unpolarised. Then r²SCAN relaxed it for up to about eight steps at one k-point, with the channel's inner planes held, and lined up the two sides by the potentials at their atoms. The insulator's edges are medians over 6 cells of the glass alone, which PET-MAD quenched and r²SCAN relaxed. They are from PBE0 with 1/ε∞ of exact exchange, in one snapshot of PET-MAD's zero-point and 300 K vibrations. The channel's edges are HSE06's at r²SCAN's lattice, with the valence edge raised as spin–orbit coupling raises r²SCAN's. The code is our DFT code, but for the channel's lattice and spin–orbit shift and the glass's ε∞, which are VASP's.", "check_against_measurements": {"summary": "This method failed its check, against internal photoemission from one group on 12 channels and photoemission from seven groups on silicon. Between channels, a change in the insulator's conduction edge over the channel's valence edge was 0.68 eV off (root mean square), where 0.5 was allowed and predicting no change gives 0.70. A change of insulator was 0.69 eV off for electrons, against 0.64, and 0.87 for holes, against 0.92. Without silica, both were about twice as far off as predicting no change. Against internal photoemission, the conduction edges of insulators other than silica lay 0.5 eV too low on silicon, on average, and 0.5 eV too high on germanium. Barriers for holes were 0.7 eV too high on average, and Al₂O₃'s and HfO₂'s on silicon 0.9 to 2.3 eV too high. Nine of the alloy channels weren't compared, SiGe among them. The channel's gap, which the barrier for electrons subtracts, is unchecked, as are the density, the permittivity and the bonds.", "properties": {}}, "caveats": ["The potential feels no long-range field, and it sets where the ions near the interface end up, and so the interface's dipole. Melting eight pairs again in r²SCAN moved their mean barriers by up to 0.7 eV, and the standard errors leave that out.", "A stack has a gap if r²SCAN gives it over 0.3 eV at its one k-point. The others are averaged in, and the mean is unsound if they are the majority.", "By our own rule, a cell is partly crystallised if its cations' strongest Bragg peak is over half a perfect crystal's. Glassy ones have 0.15 to 0.4 of it, and some lie between.", "The hybrid's gaps of these glasses can miss those of real films by about 2 eV either way. Silica's is 9.9 eV against a measured 8.9 (Afanas'ev and Stesmans, 2000)."], "against_photoemission": "This very pair wasn't compared. In the check's Y₂O₃ on Si, the insulator's conduction edge over the channel's valence edge is 0.13 eV below the median of 2 series of measurements (whose values span 0.4 eV), and the barrier for holes is 0.14 eV below the median of 2 series of measurements (whose values span 0.8 eV). This design may miss by another amount.", "this_stack": {"electron_barrier_ev": 1.079, "hole_barrier_ev": 3.107, "r2scan_gap_at_one_k_point_ev": 1.21}, "mean_of_all_stacks": {"electron_barrier_ev": 1.334, "hole_barrier_ev": 2.851, "percent_with_a_gap": 100.0}, "partly_crystallised": false, "strongest_bragg_peak_of_the_cations": 0.448, "mean_atom_of_the_channel_faces": {"bonds_to_insulator_anions": 2.062, "bonds_to_insulator_cations": 0.0, "bonds_along_the_face": 0.0, "share_with_under_four_bonds": 0.0}, "largest_force_left_ev_angstrom": 0.075, "quench_ps": 13.8, "structure_from_learned_potential": {"lattice_angstrom": [[10.88, 0.0, 0.0], [0.0, 10.88, 0.0], [0.0, 0.0, 32.235]], "sites_fractional": [["Si", 0.018, 0.0165, 0.4188], ["Si", 0.2309, 0.2181, 0.428], ["Si", 0.976, 0.4821, 0.4198], ["Si", 0.2581, 0.7773, 0.4222], ["Si", 0.4752, 0.9729, 0.4181], ["Si", 0.7628, 0.2805, 0.4282], ["Si", 0.5007, 0.5305, 0.4276], ["Si", 0.7227, 0.7181, 0.4198], ["Si", 0.1285, 0.3703, 0.384], ["Si", 0.37, 0.1226, 0.3801], ["Si", 0.1217, 0.8765, 0.3768], ["Si", 0.3657, 0.6292, 0.3815], ["Si", 0.6136, 0.3788, 0.3854], ["Si", 0.8655, 0.1301, 0.3826], ["Si", 0.6197, 0.8656, 0.3781], ["Si", 0.8671, 0.6181, 0.3773], ["Si", 0.9993, 0.2497, 0.3394], ["Si", 0.2493, 0.0005, 0.3361], ["Si", 0.9959, 0.7469, 0.3373], ["Si", 0.2473, 0.4971, 0.3395], ["Si", 0.4984, 0.2503, 0.3399], ["Si", 0.7479, 0.9989, 0.3389], ["Si", 0.4943, 0.7445, 0.3366], ["Si", 0.7405, 0.4926, 0.3375], ["Si", 0.125, 0.125, 0.2953], ["Si", 0.375, 0.375, 0.2953], ["Si", 0.125, 0.625, 0.2953], ["Si", 0.375, 0.875, 0.2953], ["Si", 0.625, 0.125, 0.2953], ["Si", 0.875, 0.375, 0.2953], ["Si", 0.625, 0.625, 0.2953], ["Si", 0.875, 0.875, 0.2953], ["Si", 0.0, 0.0, 0.2531], ["Si", 0.25, 0.25, 0.2531], ["Si", 0.0, 0.5, 0.2531], ["Si", 0.25, 0.75, 0.2531], ["Si", 0.5, 0.0, 0.2531], ["Si", 0.75, 0.25, 0.2531], ["Si", 0.5, 0.5, 0.2531], ["Si", 0.75, 0.75, 0.2531], ["Si", 0.125, 0.375, 0.2109], ["Si", 0.375, 0.125, 0.2109], ["Si", 0.125, 0.875, 0.2109], ["Si", 0.375, 0.625, 0.2109], ["Si", 0.625, 0.375, 0.2109], ["Si", 0.875, 0.125, 0.2109], ["Si", 0.625, 0.875, 0.2109], ["Si", 0.875, 0.625, 0.2109], ["Si", 0.0, 0.25, 0.1688], ["Si", 0.25, 0.0, 0.1688], ["Si", 0.0, 0.75, 0.1688], ["Si", 0.25, 0.5, 0.1688], ["Si", 0.5, 0.25, 0.1688], ["Si", 0.75, 0.0, 0.1688], ["Si", 0.5, 0.75, 0.1688], ["Si", 0.75, 0.5, 0.1688], ["Si", 0.125, 0.125, 0.1266], ["Si", 0.375, 0.375, 0.1266], ["Si", 0.125, 0.625, 0.1266], ["Si", 0.375, 0.875, 0.1266], ["Si", 0.625, 0.125, 0.1266], ["Si", 0.875, 0.375, 0.1266], ["Si", 0.625, 0.625, 0.1266], ["Si", 0.875, 0.875, 0.1266], ["Si", 0.0026, 0.9989, 0.0831], ["Si", 0.2572, 0.2458, 0.0845], ["Si", 0.0041, 0.4985, 0.0825], ["Si", 0.2476, 0.7535, 0.0815], ["Si", 0.5032, 0.9929, 0.0846], ["Si", 0.7478, 0.2554, 0.0825], ["Si", 0.5006, 0.499, 0.0833], ["Si", 0.7501, 0.751, 0.0831], ["Si", 0.1487, 0.3823, 0.0422], ["Si", 0.3772, 0.1114, 0.0423], ["Si", 0.1173, 0.8725, 0.0357], ["Si", 0.3859, 0.6335, 0.0417], ["Si", 0.618, 0.3753, 0.0369], ["Si", 0.8846, 0.1355, 0.0426], ["Si", 0.6371, 0.8881, 0.0393], ["Si", 0.8703, 0.6189, 0.0401], ["Si", 0.0292, 0.2512, 0.0028], ["Si", 0.2258, 0.0236, 0.996], ["Si", 0.9554, 0.7696, 0.9965], ["Si", 0.2697, 0.5114, 0.9965], ["Si", 0.5253, 0.2059, 0.9998], ["Si", 0.7703, 0.0181, 0.9957], ["Si", 0.5306, 0.7415, 0.9996], ["Si", 0.7253, 0.5216, 0.994], ["Y", 0.8655, 0.4096, 0.6766], ["O", 0.6721, 0.3329, 0.6745], ["O", 0.4048, 0.8282, 0.8761], ["O", 0.1638, 0.7216, 0.714], ["O", 0.6589, 0.0636, 0.5372], ["Y", 0.5, 0.4986, 0.8028], ["O", 0.9663, 0.8686, 0.8675], ["Y", 0.5884, 0.5563, 0.5284], ["O", 0.5498, 0.3747, 0.5537], ["O", 0.1912, 0.4168, 0.5415], ["Y", 0.668, 0.3029, 0.7475], ["Y", 0.3431, 0.3456, 0.718], ["O", 0.5313, 0.9559, 0.6201], ["O", 0.4149, 0.15, 0.8703], ["Y", 0.9829, 0.4582, 0.5224], ["O", 0.092, 0.6656, 0.8047], ["Y", 0.9765, 0.7606, 0.4851], ["O", 0.541, 0.0285, 0.4576], ["O", 0.1586, 0.4094, 0.7109], ["O", 0.2522, 0.8124, 0.6049], ["O", 0.3967, 0.5948, 0.5593], ["O", 0.2402, 0.3429, 0.8773], ["O", 0.1964, 0.7369, 0.4662], ["O", 0.6404, 0.1106, 0.7204], ["O", 0.4672, 0.7977, 0.9578], ["O", 0.9315, 0.8308, 0.6259], ["O", 0.1284, 0.0414, 0.6833], ["Y", 0.4504, 0.9869, 0.9172], ["Y", 0.7775, 0.0036, 0.7551], ["Y", 0.8187, 0.8608, 0.913], ["Y", 0.9523, 0.0508, 0.6479], ["O", 0.0665, 0.6575, 0.5403], ["O", 0.4414, 0.681, 0.6647], ["Sr", 0.1942, 0.8409, 0.8477], ["Y", 0.5586, 0.5142, 0.6697], ["O", 0.8757, 0.3799, 0.4373], ["Sr", 0.2075, 0.6095, 0.6505], ["O", 0.8472, 0.8736, 0.9889], ["O", 0.2567, 0.1921, 0.7538], ["Y", 0.9473, 0.0471, 0.8334], ["O", 0.8195, 0.0469, 0.946], ["Y", 0.3696, 0.3872, 0.5829], ["O", 0.9887, 0.5729, 0.6722], ["Y", 0.0621, 0.5697, 0.7414], ["O", 0.4395, 0.5143, 0.4739], ["Sr", 0.125, 0.1729, 0.912], ["O", 0.9788, 0.9502, 0.4614], ["O", 0.5652, 0.9913, 0.7939], ["Y", 0.374, 0.6561, 0.9144], ["Y", 0.8672, 0.7311, 0.6861], ["O", 0.6348, 0.9773, 0.8849], ["Y", 0.114, 0.9189, 0.7324], ["O", 0.6407, 0.3026, 0.8916], ["Y", 0.4332, 0.0729, 0.748], ["Y", 0.6007, 0.1462, 0.8391], ["O", 0.9539, 0.7211, 0.9474], ["Y", 0.8818, 0.3465, 0.8199], ["O", 0.8784, 0.9296, 0.7019], ["O", 0.6209, 0.6196, 0.4399], ["O", 0.7125, 0.2339, 0.472], ["O", 0.6969, 0.4428, 0.8163], ["Sr", 0.2904, 0.0496, 0.6298], ["O", 0.9889, 0.0557, 0.7671], ["O", 0.6574, 0.1389, 0.9865], ["O", 0.115, 0.1232, 0.4325], ["Y", 0.5901, 0.8314, 0.834], ["Y", 0.45, 0.7706, 0.6055], ["O", 0.9863, 0.3125, 0.9579], ["Sr", 0.758, 0.2568, 0.5531], ["O", 0.7723, 0.177, 0.7981], ["O", 0.6282, 0.634, 0.9808], ["O", 0.8721, 0.3721, 0.7432], ["O", 0.7924, 0.4987, 0.539], ["O", 0.4914, 0.5252, 0.8783], ["Y", 0.6027, 0.1379, 0.6565], ["O", 0.3802, 0.4269, 0.6489], ["O", 0.3593, 0.4711, 0.9573], ["Y", 0.2549, 0.5889, 0.5127], ["O", 0.5218, 0.4585, 0.7333], ["Y", 0.6997, 0.513, 0.8823], ["O", 0.4944, 0.2464, 0.7868], ["O", 0.3274, 0.1971, 0.5704], ["O", 0.3686, 0.8744, 0.433], ["O", 0.1582, 0.588, 0.9759], ["Y", 0.0673, 0.8524, 0.5785], ["Sr", 0.7556, 0.999, 0.4755], ["Y", 0.2661, 0.2197, 0.8209], ["O", 0.0906, 0.0499, 0.5854], ["O", 0.9282, 0.5095, 0.8647], ["O", 0.2752, 0.2341, 0.4755], ["O", 0.9573, 0.2373, 0.6724], ["Sr", 0.4887, 0.1865, 0.5056], ["O", 0.8874, 0.8492, 0.5391], ["Sr", 0.8292, 0.6588, 0.5876], ["O", 0.1898, 0.6266, 0.8894], ["Y", 0.7079, 0.9355, 0.5804], ["O", 0.1242, 0.1378, 0.9883], ["O", 0.7891, 0.7724, 0.4602], ["Y", 0.4294, 0.3354, 0.9072], ["Y", 0.1526, 0.1958, 0.537], ["O", 0.4166, 0.1659, 0.6847], ["O", 0.3077, 0.4559, 0.7913], ["O", 0.0736, 0.3375, 0.801], ["Y", 0.1647, 0.4968, 0.8359], ["O", 0.4521, 0.2012, 0.9558], ["O", 0.1454, 0.0715, 0.8448], ["Y", 0.0286, 0.5482, 0.9276], ["O", 0.0202, 0.5513, 0.4624], ["O", 0.7398, 0.5949, 0.6566], ["Sr", 0.3805, 0.7291, 0.7374], ["O", 0.7349, 0.7117, 0.8719], ["Y", 0.7946, 0.2429, 0.9313], ["Y", 0.8943, 0.7129, 0.82], ["O", 0.7696, 0.0938, 0.618], ["O", 0.7766, 0.4682, 0.949], ["O", 0.8905, 0.6756, 0.7513], ["O", 0.3004, 0.9222, 0.7575], ["O", 0.9071, 0.2081, 0.875], ["O", 0.7961, 0.8849, 0.8078], ["O", 0.5122, 0.6897, 0.7947], ["Y", 0.0598, 0.2352, 0.7335], ["O", 0.2648, 0.9954, 0.9483], ["O", 0.6253, 0.7277, 0.5684], ["O", 0.9708, 0.2693, 0.5327]]}, "structure_after_r2scan": {"lattice_angstrom": [[10.88, 0.0, 0.0], [0.0, 10.88, 0.0], [0.0, 0.0, 32.235]], "sites_fractional": [["Si", 0.0193, 0.0212, 0.4194], ["Si", 0.2311, 0.2217, 0.4279], ["Si", 0.9766, 0.4868, 0.4201], ["Si", 0.2593, 0.7819, 0.4225], ["Si", 0.4747, 0.9766, 0.4193], ["Si", 0.7661, 0.285, 0.4274], ["Si", 0.5039, 0.5339, 0.4279], ["Si", 0.7252, 0.7219, 0.421], ["Si", 0.1291, 0.3741, 0.3847], ["Si", 0.3702, 0.1251, 0.3806], ["Si", 0.1219, 0.8802, 0.3774], ["Si", 0.3667, 0.6319, 0.3823], ["Si", 0.6148, 0.3818, 0.3856], ["Si", 0.8674, 0.1332, 0.3828], ["Si", 0.6208, 0.8694, 0.3795], ["Si", 0.8678, 0.6221, 0.3777], ["Si", 0.0012, 0.2516, 0.3395], ["Si", 0.2505, 0.0019, 0.3362], ["Si", 0.9975, 0.749, 0.3374], ["Si", 0.2491, 0.4989, 0.3395], ["Si", 0.4993, 0.2514, 0.3397], ["Si", 0.7494, 0.0003, 0.3391], ["Si", 0.4965, 0.7468, 0.3372], ["Si", 0.742, 0.4951, 0.3376], ["Si", 0.125, 0.125, 0.2953], ["Si", 0.375, 0.375, 0.2953], ["Si", 0.125, 0.625, 0.2953], ["Si", 0.375, 0.875, 0.2953], ["Si", 0.625, 0.125, 0.2953], ["Si", 0.875, 0.375, 0.2953], ["Si", 0.625, 0.625, 0.2953], ["Si", 0.875, 0.875, 0.2953], ["Si", 0.0, 0.0, 0.2531], ["Si", 0.25, 0.25, 0.2531], ["Si", 0.0, 0.5, 0.2531], ["Si", 0.25, 0.75, 0.2531], ["Si", 0.5, 0.0, 0.2531], ["Si", 0.75, 0.25, 0.2531], ["Si", 0.5, 0.5, 0.2531], ["Si", 0.75, 0.75, 0.2531], ["Si", 0.125, 0.375, 0.2109], ["Si", 0.375, 0.125, 0.2109], ["Si", 0.125, 0.875, 0.2109], ["Si", 0.375, 0.625, 0.2109], ["Si", 0.625, 0.375, 0.2109], ["Si", 0.875, 0.125, 0.2109], ["Si", 0.625, 0.875, 0.2109], ["Si", 0.875, 0.625, 0.2109], ["Si", 0.0, 0.25, 0.1688], ["Si", 0.25, 0.0, 0.1688], ["Si", 0.0, 0.75, 0.1688], ["Si", 0.25, 0.5, 0.1688], ["Si", 0.5, 0.25, 0.1688], ["Si", 0.75, 0.0, 0.1688], ["Si", 0.5, 0.75, 0.1688], ["Si", 0.75, 0.5, 0.1688], ["Si", 0.125, 0.125, 0.1266], ["Si", 0.375, 0.375, 0.1266], ["Si", 0.125, 0.625, 0.1266], ["Si", 0.375, 0.875, 0.1266], ["Si", 0.625, 0.125, 0.1266], ["Si", 0.875, 0.375, 0.1266], ["Si", 0.625, 0.625, 0.1266], ["Si", 0.875, 0.875, 0.1266], ["Si", 0.0038, 0.998, 0.0835], ["Si", 0.2583, 0.2436, 0.0851], ["Si", 0.0064, 0.4968, 0.083], ["Si", 0.2486, 0.7521, 0.0818], ["Si", 0.5034, 0.9921, 0.085], ["Si", 0.748, 0.2547, 0.0829], ["Si", 0.5011, 0.4986, 0.0831], ["Si", 0.7515, 0.7494, 0.0837], ["Si", 0.1509, 0.3801, 0.0432], ["Si", 0.3776, 0.1104, 0.0428], ["Si", 0.1186, 0.871, 0.0361], ["Si", 0.3857, 0.6332, 0.0414], ["Si", 0.6197, 0.3739, 0.0368], ["Si", 0.8845, 0.1348, 0.0437], ["Si", 0.6387, 0.8865, 0.0406], ["Si", 0.8726, 0.6171, 0.0412], ["Si", 0.0313, 0.2484, 0.0048], ["Si", 0.2273, 0.0212, 0.997], ["Si", 0.9551, 0.7687, 0.9981], ["Si", 0.2691, 0.5082, 0.9972], ["Si", 0.5259, 0.2042, 0.0006], ["Si", 0.7712, 0.0168, 0.9973], ["Si", 0.5333, 0.7409, 0.0007], ["Si", 0.7291, 0.5218, 0.9951], ["Y", 0.879, 0.4167, 0.6796], ["O", 0.6842, 0.3425, 0.6761], ["O", 0.4093, 0.8267, 0.8765], ["O", 0.1702, 0.7341, 0.7157], ["O", 0.6646, 0.0744, 0.5371], ["Y", 0.5029, 0.5032, 0.8027], ["O", 0.9614, 0.8699, 0.8705], ["Y", 0.5992, 0.5685, 0.5284], ["O", 0.5613, 0.3882, 0.5547], ["O", 0.2025, 0.4269, 0.5421], ["Y", 0.6772, 0.3106, 0.7493], ["Y", 0.3526, 0.3513, 0.7151], ["O", 0.5417, 0.9666, 0.6211], ["O", 0.4196, 0.1463, 0.8709], ["Y", 0.9927, 0.4709, 0.5237], ["O", 0.0911, 0.6736, 0.8102], ["Y", 0.9782, 0.7667, 0.4862], ["O", 0.5372, 0.033, 0.4596], ["O", 0.166, 0.4098, 0.713], ["O", 0.2656, 0.8251, 0.6058], ["O", 0.4071, 0.6067, 0.5597], ["O", 0.2522, 0.3417, 0.8751], ["O", 0.1978, 0.7421, 0.4669], ["O", 0.6518, 0.1179, 0.7213], ["O", 0.4732, 0.7981, 0.9583], ["O", 0.9644, 0.83, 0.629], ["O", 0.1398, 0.0596, 0.6861], ["Y", 0.4535, 0.9861, 0.9175], ["Y", 0.7908, 0.0106, 0.7551], ["Y", 0.8158, 0.8579, 0.9153], ["Y", 0.967, 0.0572, 0.648], ["O", 0.0765, 0.6654, 0.5416], ["O", 0.4534, 0.6908, 0.6665], ["Sr", 0.1843, 0.8349, 0.858], ["Y", 0.5716, 0.5242, 0.6709], ["O", 0.878, 0.384, 0.4382], ["Sr", 0.2155, 0.6314, 0.6499], ["O", 0.8443, 0.8706, 0.9907], ["O", 0.2707, 0.2002, 0.7557], ["Y", 0.9468, 0.0455, 0.8359], ["O", 0.8219, 0.045, 0.9478], ["Y", 0.3805, 0.4, 0.583], ["O", 0.0072, 0.5743, 0.6742], ["Y", 0.087, 0.5764, 0.7447], ["O", 0.4446, 0.5172, 0.4749], ["Sr", 0.1283, 0.1761, 0.9142], ["O", 0.9771, 0.9536, 0.4618], ["O", 0.5714, 0.9985, 0.795], ["Y", 0.3843, 0.6539, 0.9152], ["Y", 0.8909, 0.734, 0.6883], ["O", 0.6399, 0.9787, 0.8857], ["Y", 0.1275, 0.9307, 0.7338], ["O", 0.646, 0.3032, 0.8934], ["Y", 0.4457, 0.0822, 0.7478], ["Y", 0.6073, 0.1498, 0.8401], ["O", 0.9563, 0.7219, 0.9488], ["Y", 0.8921, 0.3467, 0.8204], ["O", 0.8966, 0.935, 0.7033], ["O", 0.6234, 0.6231, 0.4412], ["O", 0.7155, 0.2392, 0.4718], ["O", 0.7043, 0.4431, 0.8162], ["Sr", 0.3025, 0.0604, 0.6301], ["O", 0.0006, 0.0613, 0.7701], ["O", 0.656, 0.1333, 0.987], ["O", 0.1168, 0.1256, 0.4351], ["Y", 0.5961, 0.8359, 0.8341], ["Y", 0.4624, 0.7808, 0.6071], ["O", 0.9882, 0.3096, 0.9598], ["Sr", 0.7662, 0.267, 0.5517], ["O", 0.7808, 0.1773, 0.8003], ["O", 0.6305, 0.6329, 0.9818], ["O", 0.882, 0.3679, 0.7459], ["O", 0.8024, 0.512, 0.5404], ["O", 0.4958, 0.5226, 0.8779], ["Y", 0.6177, 0.148, 0.6571], ["O", 0.3918, 0.4384, 0.6492], ["O", 0.358, 0.4709, 0.9573], ["Y", 0.266, 0.597, 0.5123], ["O", 0.5289, 0.4621, 0.7335], ["Y", 0.7065, 0.5113, 0.8821], ["O", 0.5043, 0.2576, 0.7889], ["O", 0.3369, 0.2098, 0.5712], ["O", 0.37, 0.8772, 0.4348], ["O", 0.1492, 0.5779, 0.9791], ["Y", 0.0813, 0.862, 0.5779], ["Sr", 0.7527, 0.0048, 0.4735], ["Y", 0.2645, 0.205, 0.8235], ["O", 0.1022, 0.0595, 0.587], ["O", 0.9295, 0.5068, 0.866], ["O", 0.2783, 0.241, 0.4754], ["O", 0.9641, 0.2421, 0.6738], ["Sr", 0.4952, 0.2009, 0.504], ["O", 0.8939, 0.8561, 0.5426], ["Sr", 0.8398, 0.6707, 0.5895], ["O", 0.1958, 0.6229, 0.8931], ["Y", 0.7149, 0.9463, 0.5795], ["O", 0.1255, 0.1352, 0.9894], ["O", 0.7895, 0.7747, 0.4624], ["Y", 0.435, 0.3347, 0.9075], ["Y", 0.1629, 0.2097, 0.5374], ["O", 0.4301, 0.1771, 0.6846], ["O", 0.3048, 0.5186, 0.7863], ["O", 0.0878, 0.3397, 0.8036], ["Y", 0.1738, 0.5023, 0.8376], ["O", 0.4528, 0.2015, 0.9563], ["O", 0.1456, 0.0645, 0.8491], ["Y", 0.0225, 0.5444, 0.9305], ["O", 0.0204, 0.5578, 0.4627], ["O", 0.7554, 0.6043, 0.6597], ["Sr", 0.3882, 0.7297, 0.7408], ["O", 0.735, 0.7117, 0.8723], ["Y", 0.799, 0.2408, 0.9331], ["Y", 0.8935, 0.7114, 0.8198], ["O", 0.7823, 0.0965, 0.6188], ["O", 0.7849, 0.4725, 0.9499], ["O", 0.9054, 0.6687, 0.7525], ["O", 0.3168, 0.9315, 0.7547], ["O", 0.9129, 0.2084, 0.877], ["O", 0.8029, 0.887, 0.8067], ["O", 0.5377, 0.6905, 0.7938], ["Y", 0.071, 0.2382, 0.7338], ["O", 0.2663, 0.9936, 0.9489], ["O", 0.6354, 0.7376, 0.5703], ["O", 0.9813, 0.2834, 0.5369]]}, "definitions": "The barrier for holes is the channel's valence edge less the insulator's, and that for electrons is the insulator's conduction edge less the channel's. By our own rule, the glass's valence edge passes over one filled level for every 20 anions, which in oxides usually puts it 0.2 to 0.7 eV under the highest, and with nitrogen can put it further. Its conduction edge passes over up to as many empty levels that are spread over fewer than ten atoms.", "run_times": ["r²SCAN and HSE06 on the channel's crystal in our DFT code (8 atoms): 26 s on 16 vCPUs (Intel Xeon).", "melt, quench and vibrations of the glass with PET-MAD, 6 runs (96 atoms): 1,679 to 1,989 s each on 4 vCPUs (AMD EPYC).", "r²SCAN relaxation of the glass in our DFT code, 6 runs (96 atoms): 78 to 909 s each on 16 vCPUs (AMD EPYC, Intel Xeon).", "levels of the glass in our DFT code, once with HSE06 and twice with dielectric-dependent PBE0, 6 runs (96 atoms): 176 to 402 s each on 16 vCPUs (AMD EPYC).", "melt and quench of the insulator on the channel with PET-MAD, 10 runs (212 atoms): 587 to 1,055 s each on 16 vCPUs (AMD EPYC, Intel Xeon).", "r²SCAN relaxation of the stack in our DFT code, 10 runs (212 atoms): 117 to 245 s each on 16 vCPUs (AMD EPYC, Intel Xeon)."]}